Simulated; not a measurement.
{"step": "HCOOH* → COOH* + H*", "face": "Mo(111)", "about": "Part of a network of reactions for the thermal atomic layer deposition of Mo on itself. The slab was cut from the crystal at rev-vdW-DF2's lattice (a = 3.149 Å), and is 9.7 Å thick, with its lowest 50% of atoms held. In rev-vdW-DF2 its surface energy is 8% above that of the lowest face that was tried, (110). In rev-vdW-DF2's tests of this slab with Cl, CO and an adatom, a finer k-mesh than the energies' moved an energy of adsorption by up to 0.03 eV (1.5%), a wider cell (where the site was the same) by 0.010 eV (0.6%), and more held layers by 0.06 eV (3.7%), where the percentages are of those energies' mean size.", "method": "Plane-wave PAW DFT in our DFT code. rev-vdW-DF2 made the structures and vibrations, from starts that learned potentials proposed, and r²SCAN+rVV10, optB88-vdW and RPBE are single points on those structures. optB88-vdW is close kin to rev-vdW-DF2, so their agreement shows little, and RPBE has no dispersion, so it binds large fragments too weakly. A star marks what is adsorbed. Each fragment is alone in its cell on a clean face, where a film that grows is crowded and rough. Energies are electronic, with no zero-point energy unless they say so. The slab is Mo84, with its lowest 42 atoms held, in a cell of 1.20 nm² by 27.5 Å, with a dipole correction. Its k-mesh is 2×2 shifted for structures and 3×3 shifted for energies, which are extrapolated from a Gaussian smearing of 0.2 eV. Each energy had a search for lower electronic states. rev-vdW-DF2's also tested for a magnet, and the other methods have spin only where it found one. Wavenumbers are with the slab held still, so by the reduced mass the stretch of a bond to one of its atoms is too low, by up to about half where that atom is much the lighter. Reactants and products are each at their lowest found, and apart, from runs that aren't among those timed here. Free molecules and solids were relaxed in rev-vdW-DF2 too, in cells and meshes of their own, and each method has one cutoff for them and the slab. Atoms count as bonded within 1.22 times the sum of their covalent radii plus 0.1 Å, and hollows of different stacking aren't told apart.", "search": "The learned potential PET-MAD began 18 scans and 40 guesses with the bonds half made, and refined the lowest, which it also tried at 24 other places. Another learned potential climbed from 32 copies of the lowest tops. DFT tried 2 of the lowest paths, and a lower one may exist. Moves between sites and conformers are taken to be faster than the step. One calculator jumped between all these structures, which is the likely cause of any warning on its trajectory's energy.", "known_errors": ["Against 15 barriers of small molecules on Ru, Rh, Ir and NiAl, derived from measurements (three are those of functionals that match molecular beams, one of them RPBE), the mean absolute error was 0.41 eV (46% of the mean size) in rev-vdW-DF2, 0.50 (55%) in r²SCAN+rVV10, 0.35 (39%) in optB88-vdW and 0.16 (18%) in RPBE. On average rev-vdW-DF2 put the 7 from the gas 0.56 eV (77%) too low, the 5 splittings on the surface 0.29 eV (31%) too low and the 3 recombinations 0.28 eV (22%) too high. In rev-vdW-DF2, 29 differences between them of over 0.2 eV (0.87 on average) were 58% off, and 86% had the right sign. So rev-vdW-DF2 missed our pass mark (0.2 eV and 25%, with differences under 50% off and 85% right in sign). RPBE met it. Trends between faces are barely tested. No measured case had a halogen, a precursor or a large ligand, or was on Mo or a silicide.", "A random 162 steps were searched again on PET-MAD alone, about three times as hard and from another seed. In rev-vdW-DF2 its top was over 0.1 eV lower (about 14% of a typical barrier) in 24, and that much higher in 11. Only 10 of the lower ones were converged saddles that lead to the products, and those were at most 0.5 eV lower.", "As a test of the program alone, VASP made r²SCAN+rVV10 single points on the same structures for 1099 steps of smaller fragments without spin. Its barriers differed from our DFT code's by a mean 0.004 eV (0.6% of their mean size), and by at most 0.03."], "outcome": "The top is a saddle that was converged on DFT's forces, with a negative curvature along its mode. DFT relaxations from its two sides gave the structures before and after it. Those could stop at 0.05 eV/Å, so either may be a shelf and no true minimum.", "top_above_the_reactants_eV": {"rev-vdW-DF2": 0.38, "r²SCAN+rVV10": 0.37, "optB88-vdW": 0.45, "RPBE": 0.4, "range": "0.08 eV, 20% of their mean size (0.08 eV without RPBE)"}, "top_above_the_free_molecule_eV": {"rev-vdW-DF2": -1.34, "r²SCAN+rVV10": -1.6, "optB88-vdW": -1.32, "RPBE": -0.5, "range": "1.10 eV, 92% of their mean size (0.28 eV without RPBE)", "signs": "agree"}, "reaction_energy_eV": {"rev-vdW-DF2": -0.33, "r²SCAN+rVV10": -0.42, "optB88-vdW": -0.3, "RPBE": -0.36, "range": "0.12 eV, 34% of their mean size (0.12 eV without RPBE)", "signs": "agree"}, "rates": {"about": "By transition-state theory, at kT/h over the highest in free energy of the top and the two sides, with no tunnelling, diffusion or count of equivalent paths. Where two fragments meet, a constant is per site, and is to be multiplied by both coverages. The adsorbate's atoms vibrate harmonically on a rigid slab, with imaginary modes and those under 50 cm⁻¹ raised to that, which understates the entropy of what is loosely bound.", "°C": [200, 300, 400], "forward": {"rev-vdW-DF2_zero_point_change_to_the_top_eV": -0.11, "rev-vdW-DF2_prefactor_over_the_top_at_300_°C_per_s": "4.1e+12", "log10_rate_constant_per_s": {"rev-vdW-DF2": [9.8, 10.3, 10.7], "r²SCAN+rVV10": [9.9, 10.4, 10.7], "optB88-vdW": [9.0, 9.7, 10.2], "RPBE": [9.5, 10.1, 10.5], "range": [0.9, 0.7, 0.5], "range_without_RPBE": [0.9, 0.7, 0.5]}}, "backward": {"rev-vdW-DF2_zero_point_change_to_the_top_eV": 0.0, "rev-vdW-DF2_prefactor_over_the_top_at_300_°C_per_s": "3.3e+12", "log10_rate_constant_per_s": {"rev-vdW-DF2": [5.0, 6.3, 7.2], "r²SCAN+rVV10": [4.0, 5.5, 6.6], "optB88-vdW": [4.5, 5.9, 6.9], "RPBE": [4.4, 5.8, 6.8], "range": [1.0, 0.8, 0.6], "range_without_RPBE": [1.0, 0.8, 0.6]}}, "from_the_gas": {"about": "Of an ideal gas that is trapped at every collision, and then either leaves or takes this step, on 15 sites a nm².", "collisions_per_site_and_s_at_10_Pa": [12000.0, 11000.0, 10000.0], "log10_chance_per_collision": {"rev-vdW-DF2": [0.0, 0.0, 0.0], "r²SCAN+rVV10": [0.0, 0.0, 0.0], "optB88-vdW": [0.0, 0.0, 0.0], "RPBE": [0.0, -0.1, -0.3], "range": [0.0, 0.1, 0.3], "range_without_RPBE": [0.0, 0.0, 0.0]}}}, "in_rev-vdW-DF2": {"apart": {"HCOOH*": "O to 1 Mo (×2); C to 2 Mo", "H*": "H to 2 Mo", "COOH*": "O to 1 Mo (×2); C to 2 Mo"}, "along_the_path": {"before": {"eV_against_the_top_on_the_structures_mesh": -0.36, "parting_C2–H3_Å": 1.12, "bonded": "O to 1 Mo (×2); C to 2 Mo"}, "top": {"eV_against_the_top_on_the_structures_mesh": 0.0, "parting_C2–H3_Å": 1.31, "bonded": "O to 1 Mo (×2); C to 2 Mo; H to 1 Mo"}, "after": {"eV_against_the_top_on_the_structures_mesh": -0.34, "parting_C2–H3_Å": 2.14, "bonded": "O to 1 Mo (×2); C to 2 Mo; H to 2 Mo"}}, "at_the_top": {"bonds_to_the_slab_Å": {"O1–Mo(s)": [2.1], "C2–Mo(s)": [2.12, 2.47], "H3–Mo(s)": [1.97], "O4–Mo(s)": [2.3]}, "own_bonds_Å": {"O1–C2": 1.3, "C2–H3": 1.31, "C2–O4": 1.45, "O4–H5": 0.98}, "bader_charge_e": -0.9, "bader_charges_e": {"O1": -1.13, "C2": 0.84, "H3": -0.11, "O4": -1.08, "H5": 0.58}, "work_function_eV": {"clean": 4.27, "with_it": 4.14}, "d_band_centre_of_the_bonded_atoms_when_clean_eV": -0.13, "largest_move_of_a_slab_atom_Å": 0.17, "wavenumbers_cm-1": "273i 104 145 239 281 361 390 541 817 857 926 1124 1285 1373 3563", "structure_Å": "O1 0.00 0.00 1.98; C2 -0.55 -0.99 1.35; H3 -1.85 -0.92 1.23; O4 -0.34 -2.28 1.97; H5 0.41 -2.19 2.60; Mo(s) 0.51 0.89 0.14; Mo(s) -1.27 -1.08 -0.65; Mo(s) -0.33 -3.60 0.09"}}, "notes": ["No barrier was sought between the gas and its adsorbed state."], "run_times": ["a search for a fragment's poses with the learned potential PET-MAD (89 atoms): 420 s on 16 vCPUs (AMD EPYC).", "a search for a step's saddles with the learned potential PET-MAD (89 atoms): 1,098 s on 16 vCPUs (AMD EPYC).", "rev-vdW-DF2 search for a saddle and its ends in our DFT code, with the learned potential PET-MAD choosing the steps (89 atoms): 2,067 s on 16 vCPUs (AMD EPYC).", "rev-vdW-DF2 relaxation of a slab in our DFT code (84 atoms): 71 s on 16 vCPUs (Intel Xeon).", "rev-vdW-DF2 single point on a slab in our DFT code, with a search for lower electronic states, 3 runs (84 to 89 atoms): 73 to 595 s each on 16 vCPUs (AMD EPYC, Intel Xeon).", "r²SCAN+rVV10 single point on a slab in our DFT code, with a search for lower electronic states, 2 runs (84 to 89 atoms): 220 to 1,184 s each on 16 vCPUs (AMD EPYC, Intel Xeon).", "optB88-vdW single point on a slab in our DFT code, with a search for lower electronic states, 2 runs (84 to 89 atoms): 70 to 295 s each on 16 vCPUs (AMD EPYC, Intel Xeon).", "RPBE single point on a slab in our DFT code, with a search for lower electronic states, 2 runs (84 to 89 atoms): 80 to 128 s each on 16 vCPUs (AMD EPYC).", "searches for saddles and their ends with a learned potential, and not DFT (89 atoms): 17 s on one shared H100.", "rev-vdW-DF2 force constants of an adsorbate by finite differences in our DFT code (89 atoms): 985 s on 16 vCPUs (AMD EPYC)."]}